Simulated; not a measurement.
{"formula": "TlCaCl3", "space_group": "Cmcm", "property": "band gap", "method": {"name": "HSE06, without phonons or spin–orbit coupling, but for the values that name the coupling", "program": "dft", "known_error": "In our tests on ten halides of Tl or Pb, HSE06 without spin–orbit coupling missed the measured gap by 0.3 eV on average, either way."}, "notes": ["The change that spin–orbit coupling makes to the gap is from HSE06 made self-consistent with it.", "In our tests on five halides of Tl or Pb, HSE06's gap with the coupling was 0.4 to 1.0 eV narrower than the measured one.", "Coordinates of k are in the reciprocal axes of the conventional cell."], "caution": "The crystal's structure or ground state is in some doubt; see the notes after the results.", "structure": {"cell": {"a": 4.04, "b": 13.256, "c": 10.3}, "sites": [["Tl", "4c", 0, 0.2566, 0.25], ["Ca", "4a", 0, 0, 0], ["Cl", "4c", 0, 0.9382, 0.25], ["Cl", "8f", 0, 0.3652, 0.5457]], "relaxed_in": "r²SCAN+rVV10", "starting_structure": "a calculated one from the Materials Project"}, "values": {"band_gap_eV": 5.04, "gap_type": "indirect", "valence_top_at": "Γ", "conduction_bottom_at": "zone-boundary point k = (0, 1, 0)", "least_direct_gap_eV": 5.24, "least_direct_gap_at": "zone-boundary point k = (0, 1, 0)", "band_gap_with_spin_orbit_eV": 4.76, "least_direct_gap_with_spin_orbit_eV": 5.03}, "ground_state": {"method": "r²SCAN+rVV10", "program": "dft", "energy_above_hull_meV_per_atom": 0, "band_gap_eV": 4.45, "band_gap_with_spin_orbit_eV": 4.15, "magnetic_order": "none"}, "notes_on_the_results": {"notes": ["The remaining notes are on the crystal's structure and ground state.", "Learned potentials relaxed some other structures of this formula and put them higher, and DFT didn't calculate them, so one may still be lower."]}, "run_times": {"this_property": ["HSE06 single point with band energies, 2 runs (10 atoms): 10 s (20 k-points, bands at 1 k-point) and 15 s (24 k-points, bands at 4 k-points) on 16 vCPUs (Intel Xeon).", "HSE06+SOC single point with band energies (10 atoms, 20 k-points, bands at 1 k-point): 39 s on 16 vCPUs (Intel Xeon).", "Together these used 17 vCPU-minutes."]}}